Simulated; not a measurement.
{"formula": "WMoSi4", "space_group": "C2/m", "property": "orbital make-up of the electronic states", "method": {"name": "r²SCAN, with Löwdin's projections of the states", "program": "our DFT code", "known_error": "In our tests on 61 crystals, our DFT code and VASP agreed within 0.05 eV on a centre and 1 point on a share nine times in ten, but another choice of orbitals often changes a share by 10 to 60% of itself, and typically moves a centre by 0.1 eV, or by 0.3 for an early metal's d and 0.7 for a metal's p."}, "notes": ["Our DFT code projects the states on free atoms' orbitals, made orthogonal by Löwdin's method, and our own script averages over energy, so counts and shares are approximate.", "A shell's centre is the mean energy of the middle 80% of its filled states, over all its element's atoms, and its marks are the means around their 10% and 90% points. Its count includes its share of the bonds, so a formally empty shell has one too.", "Energies are from the Fermi level, and states are counted down to −17 eV. A shell may have gaps between its marks, so its centre is a mean and needn't be a level. Weight in a distant band can pull a mark far out, and the centre too.", "Densities of states are of both spins, and are converged to about 5%, except beside narrow peaks and in dips. Those at the Fermi level are averaged over about 0.1 eV, so beside a steep edge they take in its tail.", "The rest of the states lies in shells that aren't named, such as most elements' outer s, or in no orbital, as between the atoms. Most metals' empty p shells aren't projected on, so their neighbours' counts and shares take in part of that weight.", "These states are calculated without spin–orbit coupling, which would split W 5d."], "values": {"filled_shells": {"W 5d": {"electrons_per_atom": 5.5, "centre_eV": -3.33, "lower_mark_eV": -8.0, "upper_mark_eV": -1.1}, "Mo 4d": {"electrons_per_atom": 5.7, "centre_eV": -3.21, "lower_mark_eV": -7.6, "upper_mark_eV": -1.1}, "Si 3p": {"electrons_per_atom": 2.7, "centre_eV": -4.99, "lower_mark_eV": -10.2, "upper_mark_eV": -2.1}}, "states_at_the_fermi_level_per_eV_per_atom": 0.067, "mean_states_per_eV_per_atom_in_ranges_from_the_fermi_level": {"−1.5 to 0 eV": 0.23, "−0.3 to 0 eV": 0.07, "0 to 0.3 eV": 0.071, "0 to 1.5 eV": 0.2}, "shares_at_the_fermi_level_percent": {"Mo 4d": 34, "W 5d": 33, "Si 3p": 30, "the rest": 3}, "states_at_the_fermi_level_per_eV_per_atom_of_its_element": {"W 5d": 0.13, "Mo 4d": 0.14, "Si 3p": 0.03}}, "structure": {"cell": {"a": 8.445, "b": 3.206, "c": 6.413, "beta": 112.31}, "sites": [["W", "2a", 0, 0, 0], ["Mo", "2c", 0, 0, 0.5], ["Si", "4i", 0.3349, 0, 0.1678], ["Si", "4i", 0.3351, 0, 0.6672]], "relaxed_in": "r²SCAN", "starting_structure": "a calculated one from the Alexandria database"}, "ground_state": {"method": "r²SCAN", "program": "our DFT code", "energy_above_hull_meV_per_atom": 1, "magnetic_order": "none"}, "notes_on_the_results": {"notes": ["Within 1.5 eV of the Fermi level the density of states, per eV and atom and averaged over about 0.1 eV, is highest (0.37) at the upper end of that range. Within 1.5 eV of the Fermi level it is lowest (0.067) at −0.05 eV."]}, "run_times": {"this_property": ["Our DFT code, r²SCAN single point with density of states (6 atoms, 13×13×13 k-mesh, 23×23×23 k-mesh for the density of states): 51 s on 16 vCPUs (AMD EPYC)."]}}